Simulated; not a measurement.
{"formula": "TiPN3", "space_group": "Amm2", "property": "phonon spectrum", "method": {"name": "harmonic phonons by finite displacements in r²SCAN", "program": "The DFT code for the forces and phonopy 4.13 for the dynamical matrices, with our own scripts for the force constants, their interpolation and the sums", "known_error": "In our tests of r²SCAN on insulators without moments, the highest optical frequency at Γ, without any longitudinal shift, was typically 1.3% from the measured one (91 crystals) and the entropy at 298 K 1.2% (62), with nine in ten within about 6 and 4%, but one soft polar mode was 30% too low. Those tests had phonopy's usual interpolation, and not this one, which hasn't been tested against measurement. It's least sure for the softest sound waves, which it can make too stiff or too soft, and so for the displacements, above all in layers, chains or molecules."}, "notes": ["The force constants are from frozen waves at 8 distinct wavevectors, on a superlattice that is at least 10 Å across.", "The LO–TO splitting is from Born charges and ε∞ found by perturbation theory with r²SCAN.", "The optical frequencies at Γ are without the shift of the longitudinal modes.", "The sums over the modes are given whether or not the crystal survives to each temperature, and leave out anharmonicity and thermal expansion.", "An instability between the calculated wavevectors could be missed, as could a weak one to a uniform strain.", "The Debye temperature is that of a Debye spectrum with the same mean frequency, and can lie far from the usual one, which rests on the sound waves.", "Wavevectors q are in the reciprocal axes of the conventional cell."], "caution": "The crystal's structure or ground state is in some doubt; see the notes after the results.", "values": {"has_imaginary_modes": false, "highest_frequency_cm-1": 1190, "optical_frequencies_at_gamma_cm-1": [78, 225, 368, 408, 408, 438, 556, 604, 753, 806, 921, 1100], "highest_longitudinal_frequency_at_gamma_cm-1": 1174, "frequencies_at_zone_boundary_cm-1": {"q = (0, 0, 1)": [23, 135, 193, 227, 279, 318, 361, 386, 419, 570, 624, 751, 922, 932, 1166], "q = (0, 1/2, 1/2)": [32, 154, 228, 234, 252, 290, 361, 396, 473, 571, 605, 752, 827, 1055, 1188], "q = (1/2, 0, 1)": [157, 170, 243, 259, 361, 404, 453, 566, 604, 606, 682, 794, 814, 962, 1014], "q = (1/2, 0, 0)": [161, 178, 272, 306, 381, 422, 450, 551, 564, 575, 751, 779, 818, 964, 1012], "q = (1/2, 1/2, 1/2)": [177, 226, 255, 300, 380, 404, 475, 492, 586, 648, 719, 784, 800, 980, 999]}, "dispersion_cm-1": {"(ζ, 0, 0)": {"ζ = 0": [0, 0, 0, 78, 296, 408, 408, 438, 556, 604, 608, 806, 896, 921, 1100], "ζ = 1/8*": [50, 78, 118, 185, 341, 398, 422, 429, 551, 590, 637, 796, 891, 928, 1090], "ζ = 1/4*": [69, 157, 198, 332, 370, 391, 424, 459, 558, 560, 687, 780, 876, 944, 1062], "ζ = 3/8*": [110, 221, 230, 335, 370, 407, 465, 498, 546, 590, 728, 772, 846, 959, 1028], "ζ = 1/2": [161, 178, 272, 306, 381, 422, 450, 551, 564, 575, 751, 779, 818, 964, 1012]}, "(0, ζ, 0)": {"ζ = 0": [0, 0, 0, 79, 225, 368, 408, 408, 503, 556, 609, 753, 806, 1100, 1174], "ζ = 1/4*": [59, 85, 121, 189, 221, 311, 396, 448, 463, 574, 608, 753, 807, 1083, 1187], "ζ = 1/2*": [126, 151, 196, 225, 245, 296, 378, 395, 471, 547, 630, 753, 827, 1058, 1183], "ζ = 3/4*": [161, 179, 192, 203, 255, 303, 340, 414, 452, 524, 643, 752, 878, 1006, 1161], "ζ = 1": [23, 135, 193, 227, 279, 318, 361, 386, 419, 570, 624, 751, 922, 932, 1166]}, "(0, 0, ζ)": {"ζ = 0": [0, 0, 0, 78, 225, 368, 408, 438, 440, 557, 604, 753, 921, 937, 1160], "ζ = 1/4*": [22, 48, 81, 107, 223, 367, 409, 429, 433, 559, 606, 753, 922, 935, 1161], "ζ = 1/2*": [28, 91, 159, 161, 214, 364, 400, 412, 418, 564, 611, 752, 923, 933, 1163], "ζ = 3/4*": [26, 122, 201, 207, 231, 357, 362, 397, 417, 568, 619, 751, 923, 932, 1165], "ζ = 1": [23, 135, 193, 227, 279, 318, 361, 386, 419, 570, 624, 751, 922, 932, 1166]}}, "density_of_states": {"bin_width_cm-1": 100, "percent_of_modes": [2, 9, 15, 13, 13, 12, 7, 8, 7, 4, 7, 3]}, "mean_frequency_cm-1": 525, "mean_frequency_by_element_cm-1": {"Ti": 321, "P": 539, "N": 588}, "debye_temperature_of_the_mean_frequency_K": 1006, "widest_gap_cm-1": 0, "zero_point_energy_meV_per_atom": 97.6, "vibrational_free_energy_meV_per_atom": {"50 K": 97, "100 K": 97, "200 K": 92, "298 K": 82, "600 K": 21, "1000 K": -111}, "vibrational_entropy_J_per_K_mol_atoms": {"50 K": 0.5, "100 K": 2.2, "200 K": 7.3, "298 K": 12.5, "600 K": 25.6, "1000 K": 37.1}, "isochoric_heat_capacity_J_per_K_mol_atoms": {"50 K": 1.1, "100 K": 4.4, "200 K": 10.8, "298 K": 15.3, "600 K": 21.4, "1000 K": 23.5}, "isochoric_specific_heat_at_298_K_J_per_g_K": 0.634, "mean_on_site_force_constant_N_per_m": {"Ti": 369, "P": 647, "N": 357}, "rms_displacement_along_one_axis_at_298_K_Å": {"Ti": 0.065, "P": 0.058, "N": 0.083}, "rms_displacement_along_one_axis_at_0_K_Å": {"Ti": 0.038, "P": 0.038, "N": 0.055}, "rms_displacement_by_axis_at_298_K_Å": {"Ti": {"a": 0.05, "b": 0.075, "c": 0.066}, "P": {"a": 0.049, "b": 0.061, "c": 0.064}, "N": {"a": 0.063, "b": 0.086, "c": 0.097}}}, "structure": {"cell": {"a": 2.825, "b": 5.312, "c": 8.491}, "sites": [["Ti", "2a", 0, 0, 0], ["P", "2b", 0.5, 0, 0.3471], ["N", "2a", 0, 0, 0.2353], ["N", "4e", 0.5, 0.2452, 0.9485]], "relaxed_in": "r²SCAN", "starting_structure": "a calculated one from the Alexandria database"}, "ground_state": {"method": "r²SCAN", "program": "dft", "energy_above_hull_meV_per_atom": 124, "magnetic_order": "none"}, "notes_on_the_results": {"notes": ["For the interpolation, each force constant, apart from the dipoles' part, which is summed by Ewald's method, is shared among its pair's periodic images, with weights that fall as the seventh power of their distance, and the shares are then adjusted to meet Born and Huang's conditions of rotational invariance and zero stress. That leaves the modes at the superlattice's own wavevectors as they were calculated.", "The zone's boundary is listed only where a wave doubles the cell. The softest mode there has 47% of its kinetic energy on N, 37% on Ti and 16% on P, and moves the atoms mostly along b. N moves furthest.", "The spectrum has no gap wider than 6 cm⁻¹.", "The dispersion's lines are in the reciprocal axes of the conventional cell, and run from Γ up to the wave that doubles the primitive cell. A point with * is interpolated, which is least sure for the lowest branches, and can make a real mode imaginary, or an imaginary one real. At ζ = 0 the longitudinal modes have their shift for that direction.", "The remaining notes are on the crystal's structure and ground state.", "The crystal lies 124 meV per atom above another structure of this formula, one from our own calculations in space group C2/c.", "At its size, the gap in r²SCAN is typically 20 to 40% too narrow, by our tests, and can be under half the real one."]}, "run_times": {"this_property": ["r²SCAN single point, 11 runs (5 atoms, 768 k-points): 17 to 29 s each on 4 vCPUs (Intel Xeon), summing to 4.8 min.", "r²SCAN single point, 50 runs: from 8 s (10 atoms, 384 k-points) to 44 s (20 atoms, 192 k-points) on 16 vCPUs, summing to 16 min.", "r²SCAN DFPT permittivity and Born charges with their ground state (5 atoms, 324 k-points, further k-points of its own for the field's response): 32 s on 4 vCPUs (Intel Xeon).", "phonopy, phonon spectrum and thermal properties from given force constants (5 atoms): 1 s on 4 vCPUs (AMD EPYC).", "phonopy, phonon spectrum and thermal properties from given force constants (5 atoms): 5 s on 1 vCPU (Intel Xeon).", "phonopy, phonon density of states from given force constants (5 atoms): 2 s on 1 vCPU (Intel Xeon).", "phonopy, phonon dispersion from given force constants (5 atoms): 1 s on 1 vCPU (Intel Xeon).", "Together these used 4.7 vCPU-hours."]}}